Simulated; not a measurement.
{"formula": "Sc3RuZn8", "space_group": "P3m1", "property": "Bader charges", "method": {"name": "r²SCAN, with Bader's analysis of the density", "program": "our DFT code", "known_error": "In our tests on over 100 crystals, our DFT code's and VASP's mean charges of an element differed by 0.01 e in the median, and by about 0.3 e at most, in perchlorates, where our DFT code's match a calculation with all the electrons."}, "notes": ["Sites are numbered by element in the order of the structure's list, and are given only where an element's atoms differ by 0.05 e or more.", "A Bader charge is not an oxidation state: in a salt it's usually smaller, and in an alloy it also counts how the atoms share the space.", "Our own script averages the atoms' charges, and gives any maximum of the density on a bond between two like atoms of a non-metal or metalloid to those atoms.", "Electrons between the atoms, as in an electride, count as an atom's unless the density has a maximum there."], "values": {"mean_charges_e": {"Sc": 1.49, "Ru": -0.83, "Zn": -0.46}, "charges_of_unlike_sites_e": {"Sc1": 1.54, "Sc2": 1.47, "Sc3": 1.47, "Zn1": -0.88, "Zn2": -0.21, "Zn3": -0.52, "Zn4": -0.34}, "mean_basin_volumes_Å3": {"Sc": 11.7, "Ru": 21.4, "Zn": 16.2}}, "structure": {"cell": {"a": 5.072, "c": 8.351}, "sites": [["Sc", "1a", 0, 0, 0], ["Sc", "1a", 0, 0, 0.3771], ["Sc", "1b", "1/3", "2/3", 0.5464], ["Ru", "1b", "1/3", "2/3", 0.8657], ["Zn", "1c", "2/3", "1/3", 0.4523], ["Zn", "1c", "2/3", "1/3", 0.9465], ["Zn", "3d", 0.4957, 0.5043, 0.1925], ["Zn", "3d", 0.8366, 0.1634, 0.7067]], "relaxed_in": "r²SCAN", "starting_structure": "a calculated one from the Alexandria database"}, "ground_state": {"method": "r²SCAN", "program": "our DFT code", "energy_above_hull_meV_per_atom": 29, "magnetic_order": "none"}, "run_times": {"this_property": ["Our DFT code, r²SCAN single point with Bader charges (12 atoms, 576 k-points): 57 s on 4 vCPUs (AMD EPYC)."]}}